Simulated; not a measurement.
{"formula": "Ba2GeAs2", "space_group": "P2_1/c", "property": "Seebeck coefficient against doping and temperature", "of": {"carriers": "electrons"}, "method": {"name": "Boltzmann equation at a constant relaxation time, on HSE06's bands with spin–orbit coupling, as our own script fitted them to its levels and r²SCAN's", "program": "The DFT code and BoltzTraP2 26.3.1", "known_error": "In our tests on 16 doped crystals with gaps under 1 eV in r²SCAN, it missed 66 measured coefficients by 20 μV/K in the median, and nine in ten by under 70. Our checks add no k-points between the lines that a note describes, so a value can occasionally be off by several times what they show, above all where many bands cross near an edge, as in a supercell."}, "notes": ["Each mass is that of one parabolic band with as many electrons and the same conductivity or Seebeck coefficient. Those are of the electrons alone, and count the undoped crystal's own among them.", "The values without an axis are for grains of all orientations side by side. In so low a symmetry the axes are the conductivity's principal ones, which are found anew at each doping and temperature.", "While one sign of carrier conducts, the coefficient depends on how the relaxation time changes with energy, and not on its length. The second set of values has scattering in proportion to the density of states, which in doped crystals missed measurements by more, nearly always falling short, and sometimes had the wrong sign.", "The highest power factor is sought among the dopings of 10¹⁷ to 10²¹ per cm³ that give the coefficient the carriers' own sign, and leave the Fermi level within 0.5 eV of the gap.", "Doping only moves the Fermi level in the static crystal's bands, which is crude at 10²¹ per cm³. Phonon drag and polarons are left out, and whether the crystal can be so doped or so heated isn't calculated."], "caution": "Some of these results are doubtful; see the notes after them.", "values": {"net_doping_per_cm3": [1e+18, 1e+19, 1e+20, 1e+21], "seebeck_coefficient_microvolt_per_K": {"300 K": [-552, -354, -162, -30], "600 K": [-620, -422, -226, -56], "900 K": [-491, -457, -263, -78]}, "seebeck_coefficient_with_scattering_by_density_of_states_microvolt_per_K": {"300 K": [-524, -326, -139, -17], "600 K": [-594, -396, -201, -28], "900 K": [-443, -429, -235, -44]}, "seebeck_coefficient_by_axis_microvolt_per_K": {"best conducting": {"300 K": [-548, -350, -158, -29], "600 K": [-614, -416, -220, -50], "900 K": [-528, -451, -256, -70]}, "second": {"300 K": [-562, -365, -174, -31], "600 K": [-633, -435, -238, -62], "900 K": [-596, -470, -274, -86]}, "third": {"300 K": [-536, -338, -147, -39], "600 K": [-608, -413, -219, -78], "900 K": [104, -440, -273, -119]}}, "conductivity_over_relaxation_time_1e18_per_ohm_m_s": {"300 K": [0.051, 0.51, 5.0, 37], "600 K": [0.046, 0.46, 4.5, 34], "900 K": [0.06, 0.41, 4.0, 31]}, "conductivity_over_relaxation_time_by_axis_1e18_per_ohm_m_s": {"best conducting": {"300 K": [0.1, 1.0, 9.7, 65], "600 K": [0.088, 0.88, 8.5, 61], "900 K": [0.11, 0.77, 7.4, 54]}, "second": {"300 K": [0.043, 0.43, 4.4, 40], "600 K": [0.043, 0.43, 4.3, 38], "900 K": [0.056, 0.41, 4.1, 35]}, "third": {"300 K": [0.0082, 0.081, 0.75, 4.9], "600 K": [0.0067, 0.066, 0.63, 4.9], "900 K": [0.017, 0.06, 0.57, 4.9]}}, "undoped_seebeck_coefficient_microvolt_per_K": {"600 K": -290, "900 K": -239}, "undoped_seebeck_coefficient_with_scattering_by_density_of_states_microvolt_per_K": {"600 K": null, "900 K": -178}, "undoped_seebeck_coefficient_by_axis_microvolt_per_K": {"best conducting": {"600 K": -512, "900 K": -340}, "second": {"600 K": -614, "900 K": -517}, "third": {"600 K": 657, "900 K": 444}}, "undoped_conductivity_over_relaxation_time_1e18_per_ohm_m_s": {"600 K": 0.0012, "900 K": 0.039}, "undoped_conductivity_over_relaxation_time_by_axis_1e18_per_ohm_m_s": {"best conducting": {"600 K": 0.0019, "900 K": 0.065}, "second": {"600 K": 0.00089, "900 K": 0.03}, "third": {"600 K": 0.00075, "900 K": 0.022}}, "undoped_carriers_of_each_sign_per_cm3": {"600 K": 1.7e+16, "900 K": 6.4e+17}, "fermi_level_above_the_conduction_band_bottom_eV": {"300 K": [-0.11, -0.04, 0.03, 0.24], "600 K": [-0.26, -0.14, -0.01, 0.23], "900 K": [-0.41, -0.25, -0.07, 0.21]}, "conductivity_mass_in_electron_masses": {"300 K": [0.56, 0.56, 0.57, 0.77], "600 K": [0.61, 0.61, 0.63, 0.82], "900 K": [0.68, 0.68, 0.7, 0.9]}, "seebeck_mass_in_electron_masses": {"300 K": [1.6, 1.6, 1.5, 1.0], "600 K": [1.3, 1.3, 1.3, 0.94], "900 K": [1.2, 1.2, 1.2, 0.9]}, "highest_power_factor_over_relaxation_time_1e10_W_per_m_K2_s": {"300 K": 13, "600 K": 25, "900 K": 33}, "doping_at_that_power_factor_per_cm3": {"300 K": 1e+20, "600 K": 2e+20, "900 K": 3e+20}, "seebeck_coefficient_at_that_power_factor_microvolt_per_K": {"300 K": -159, "600 K": -172, "900 K": -179}, "gap_of_these_bands_eV": 0.91}, "structure": {"cell": {"a": 8.743, "b": 9.69, "c": 7.662, "beta": 106.04}, "sites": [["Ba", "4e", 0.0034, 0.1418, 0.2577], ["Ba", "4e", 0.4824, 0.6625, 0.1022], ["Ge", "4e", 0.3604, 0.0318, 0.9756], ["As", "4e", 0.2363, 0.6003, 0.6637], ["As", "4e", 0.2436, 0.099, 0.6671]], "relaxed_in": "r²SCAN+rVV10", "starting_structure": "a calculated one from the Materials Project"}, "ground_state": {"method": "r²SCAN+rVV10", "program": "dft", "energy_above_hull_meV_per_atom": 0, "magnetic_order": "none"}, "notes_on_the_results": {"notes": ["The bands are r²SCAN's, corrected by a fit to HSE06's own levels at 34 k-points. Near the edges the fit misses a point that is left out of it by about 2 meV, on average.", "The bands have a gap of 0.91 eV, against a gap of 0.68 eV in r²SCAN with spin–orbit coupling. HSE06 was made self-consistent on a thin k-mesh, which can widen a narrow gap by about 0.05 eV.", "Within 0.3 eV of their bottom, the conduction bands have minima at a point near k = (0.21, 0, −0.35) (2 valleys). Here k is in the reciprocal axes of the conventional cell. Valleys with a barrier of under 15 meV between them count as one. Where two bands cross, the interpolation can make the crossing look like a valley.", "The sums count the calculated bands' states within 1.2 eV of the band edges, with BoltzTraP2's limit on the Fermi function's argument (fd._FD_XMAX) set to 60. For the second set, our script finds the mean squared velocity at each energy in bins of 0.005 meV, on up to eight randomly shifted k-meshes.", "BoltzTraP2 interpolated the bands from 1,093 k-points that symmetry leaves distinct, and misses further points near the edges by about 1 meV. The crystal's lattice planes lie up to 9.7 Å apart, so each k-point near a band edge was put on a line of 12 across the zone, at right angles to those planes. As a check, the sums were repeated with lines of half as many, and with a Fourier series that is smoother from one line to the next, each time with other random shifts. That changes the given tables of Seebeck coefficients and conductivities by 4% or less, with a coefficient's size taken as at least 86 μV/K and at most 500. Any that it changes by over 5%, or doesn't give, is null, as is an axis's coefficient wherever its conductivity is. So is any mass or power factor that rests on one, or itself changes by over 10%, or whose best doping isn't settled.", "The undoped crystal's own electrons and holes change the coefficient by 10 μV/K or more up to 10¹⁸ per cm³ at 900 K, and the second set's often at heavier doping and lower temperature too. Those values hang on the gap, and on giving electrons and holes the same relaxation time.", "The undoped values hang on the gap, and the coefficient above all on the assumption that electrons and holes have the same relaxation time. At 600 K they hold only for a perfect crystal, since a real one's defects can outnumber so few carriers. At 300 K so few carriers cross the gap that they aren't given.", "The remaining notes are on the crystal's structure and ground state.", "At its size, the gap in r²SCAN+rVV10 is typically 20 to 40% too narrow, by our tests, and can be under half the real one."]}, "run_times": {"this_property": ["r²SCAN single point (20 atoms, 16 k-points): 16 s on 4 vCPUs (AMD EPYC).", "r²SCAN single point (20 atoms, 72 k-points): 14 s on 16 vCPUs (AMD EPYC).", "r²SCAN single point with band energies, 3 runs (20 atoms, 40 k-points): from 13 s (bands at 29 k-points) to 34 s (bands at 99 k-points) on 16 vCPUs (AMD EPYC), summing to 62 s.", "r²SCAN+SOC single point with band energies, 13 runs (20 atoms, 36 k-points): from 30 s (bands at 4 k-points) to 2.1 min (bands at 61 k-points) on 16 vCPUs (AMD EPYC), summing to 15 min.", "Gaussian-process model of a hybrid's correction to the bands, 3 runs: 2 s each on 4 vCPUs (AMD EPYC), summing to 6 s.", "HSE06+SOC single point with band energies, 5 runs (20 atoms, 6 k-points, bands at 6 k-points, light settings): 2.1 to 2.8 min each on 32 vCPUs (AMD EPYC), summing to 12 min.", "r²SCAN+SOC single point with band energies, 11 runs (20 atoms, 36 k-points): from 84 s to 6.7 min (both of those: bands at 61 k-points) on 16 vCPUs (Intel Xeon), summing to 36 min.", "BoltzTraP2, band interpolation and Boltzmann transport, 3 runs (20 atoms, 14 bands): from 31 s to 71 s (both of those: 1,093 irreducible k-points) on 4 vCPUs, summing to 2.6 min.", "BoltzTraP2, band interpolation and search for valleys (20 atoms, 14 bands, 419 irreducible k-points): 17 s on 4 vCPUs (Intel Xeon).", "Together these used 21 vCPU-hours."]}}